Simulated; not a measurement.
{"formula": "Y2S3", "space_group": "Pnma", "property": "point defect", "of": {"defect": "interstitial Y"}, "method": {"name": "r²SCAN supercell at one k-point, searched from several starting structures in PBEsol, corrected for its size, and set against HSE06's band edges", "program": "VASP 6.6.1, with our DFT code for the band edges and the permittivity, and pydefect 0.10.1 for the correction"}, "notes": ["Charges from +3 to +1 were calculated, in a supercell of 60 atoms whose images lie 10.5 Å apart. There, at one mean-value k-point, away from Γ, VASP relaxed eight defect structures with PBEsol, and then, with r²SCAN, the best at each charge that the defect held. A relaxation stops, often at its first step in the second functional, once it is predicted to gain under 4 meV more in the first or 8 meV in the second, and that gain is counted. One that runs out of steps may have up to 50 meV left. The size correction (after Kumagai and Oba) uses a static permittivity of 16.5 to 18.2 by axis.", "Only its likeliest places were calculated, so a lower one may have been missed. Only the nearest neighbours are listed, so longer bonds may be left out.", "The remaining notes are on the crystal's structure and ground state.", "A real form can lie above another if it is made at high pressure or temperature. DFT can also misrank two forms, as r²SCAN puts rutile above anatase, and hcp Co above bcc."], "caution": "Some of these results are doubtful; see the notes after them.", "values": {"host_band_gap_eV": 1.45, "stable_charges": [3, 2, 1, 0], "further_charges_may_be_stable": true, "transition_levels": [{"charges": "+3/+2", "above_valence_band_eV": 1.25, "below_conduction_band_eV": 0.2, "kind": "shallow donor"}, {"charges": "+2/+1", "above_valence_band_eV": 1.37, "below_conduction_band_eV": 0.09, "kind": "shallow donor"}, {"charges": "+1/0", "above_valence_band_eV": 1.43, "below_conduction_band_eV": 0.02, "kind": "shallow donor"}], "formation_energy_with_fermi_level_at_valence_band_top_eV": {"+3": -0.73, "+2": 0.52, "+1": 1.89, "0": 3.32}, "formation_energy_with_fermi_level_in_mid_gap_eV": 1.45, "growth_for_these_energies": {"favours_the_defect": "most", "chemical_potentials_from_elements_at_0_K_eV": {"Y": -2.62}, "in_equilibrium_with": ["solid Y₁₅S₂₂ (structure by analogy)"]}, "opposite_growth": {"chemical_potentials_from_elements_at_0_K_eV": {"Y": -5.88}, "in_equilibrium_with": ["solid YS₂ from OQMD"], "adds_to_formation_energy_eV": 3.26}}, "structure": {"cell": {"a": 10.638, "b": 3.872, "c": 10.512}, "sites": [["Y", "4c", 0.0099, 0.25, 0.1869], ["Y", "4c", 0.1916, 0.25, 0.5046], ["S", "4c", 0.1188, 0.25, 0.9445], ["S", "4c", 0.273, 0.25, 0.1949], ["S", "4c", 0.4535, 0.25, 0.8729]], "relaxed_in": "r²SCAN", "starting_structure": "a calculated one from the Materials Project"}, "ground_state": {"method": "r²SCAN", "program": "our DFT code", "energy_above_hull_meV_per_atom": 17, "magnetic_order": "none"}, "notes_on_the_results": {"notes": ["Aligned by the mean electrostatic potential, HSE06's valence-band top lies 0.37 eV below r²SCAN's, and its conduction-band bottom 0.08 eV above r²SCAN's, whose gap is 1.00 eV with the supercell's settings. Unless it is said below, a deep level stays put while those edges move, so its depth changes by that edge's shift.", "The level (+3/+2) is shallow: no deeper state of its electron was found by a search that began in PBEsol, and a hydrogen-like model with a calculated band mass of 0.47 free-electron masses binds it by roughly 0.2 eV. The level (+2/+1) is shallow: no deeper state of its electron was found by a search that began in PBEsol, and a hydrogen-like model with a calculated band mass of 0.47 free-electron masses binds it by roughly 0.087 eV. The level (+1/0) is shallow: no supercell had that charge, and a hydrogen-like model with a calculated band mass of 0.47 free-electron masses binds it by roughly 0.022 eV.", "At a charge of +3, it has 5 S at 2.43 to 2.94 Å.", "From its element at 0 K, whatever else that would form, it costs 2.62 eV less.", "No run was made at a charge of 0, so a deeper state there isn't ruled out. No run was made at a negative charge, since the search stops where PBEsol shows no level of the defect's own for more electrons, so such a state isn't ruled out.", "With the Fermi level less than 0.24 eV above the valence-band top its energy is below zero, so it would form until it had pushed the Fermi level back.", "The remaining notes are on the crystal's structure and ground state.", "The crystal lies 17 meV per atom above another structure of this formula, one built by analogy with a form of Tm₂S₃, in space group Ia-3.", "Another structure of this formula, a measured one (COD 4030479) in space group P2_1/m, lies 7 meV per atom below the crystal.", "At its size, the gap in r²SCAN is typically 20 to 40% too narrow, by our tests, and can be under half the real one."], "on_the_method": {"known_error": "This sort of defect wasn't checked systematically, but donors' levels deeper than 0.1 eV were 0.4 eV from measured ones on average, and anion vacancies' 0.6 eV; formation energies were 0.5 eV off for Schottky and Frenkel pairs, nearly all in halides, and a like calculation of neutral oxygen vacancies was 0.8 eV off."}}, "run_times": {"this_property": ["Our DFT code, r²SCAN single point (20 atoms, 24 k-points): 11 s on 4 vCPUs (Intel Xeon).", "Our DFT code, HSE06 single point (20 atoms, 32 k-points): 57 s on 32 vCPUs (Intel Xeon).", "Our DFT code, r²SCAN single point with band energies (20 atoms, 48 k-points, bands at 4 k-points): 18 s on 4 vCPUs (Intel Xeon).", "Our DFT code, r²SCAN DFPT Γ-point phonons, permittivity and Born charges with their ground state (20 atoms, 72 k-points, further k-points of its own for the field's response): 2.7 min on 16 vCPUs (AMD EPYC).", "pydefect, finite-size charge corrections, 9 runs: 2 to 5 s each on 4 vCPUs, summing to 23 s.", "Its runs, timed or not, include those on the perfect crystal, and any on an element, but not those behind its hull of competing phases."]}}